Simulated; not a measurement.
{"formula": "C15H17NO2S", "space_group": "P-1", "property": "Bader charges", "method": {"name": "r²SCAN+rVV10, with Bader's analysis of the density", "program": "our DFT code", "known_error": "In our tests on over 100 crystals, our DFT code's and VASP's mean charges of an element differed by 0.01 e in the median, and by about 0.3 e at most, in perchlorates, where our DFT code's match a calculation with all the electrons."}, "notes": ["Sites are numbered by element in the order of the structure's list, and are given only where an element's atoms differ by 0.05 e or more.", "A Bader charge is not an oxidation state: in a salt it's usually smaller, and in an alloy it also counts how the atoms share the space.", "Our own script averages the atoms' charges, and gives any maximum of the density on a bond between two like atoms of a non-metal or metalloid to those atoms.", "The remaining notes are on the crystal's structure and ground state.", "In a crystal of molecules, the gap in r²SCAN+rVV10 was typically 35 to 45% narrower than by G₀W₀ in our tests."], "structure": {"cell": {"a": 8.505, "b": 9.031, "c": 10.134, "alpha": 70.32, "beta": 82.82, "gamma": 66.86}, "sites": [["C", "2i", 0.0387, 0.3505, 0.2918], ["C", "2i", 0.0871, 0.0065, 0.6827], ["C", "2i", 0.0839, 0.8427, 0.9381], ["C", "2i", 0.1125, 0.4929, 0.7065], ["C", "2i", 0.1638, 0.7403, 0.0662], ["C", "2i", 0.1768, 0.8913, 0.8193], ["C", "2i", 0.1784, 0.3642, 0.8321], ["C", "2i", 0.1901, 0.4703, 0.5809], ["C", "2i", 0.3149, 0.2154, 0.8336], ["C", "2i", 0.3274, 0.3224, 0.58], ["C", "2i", 0.341, 0.6781, 0.0804], ["C", "2i", 0.3551, 0.8292, 0.8341], ["C", "2i", 0.3885, 0.1959, 0.7067], ["C", "2i", 0.4237, 0.5635, 0.2196], ["C", "2i", 0.4357, 0.7224, 0.9621], ["H", "2i", -0.0156, 0.7104, 0.7764], ["H", "2i", 0.0544, 0.1096, 0.0704], ["H", "2i", 0.0511, 0.9556, 0.3043], ["H", "2i", 0.0721, 0.2581, 0.3959], ["H", "2i", 0.1509, 0.3816, 0.2496], ["H", "2i", 0.087, 0.7086, 0.1572], ["H", "2i", 0.1171, 0.121, 0.6438], ["H", "2i", 0.124, 0.946, 0.6005], ["H", "2i", 0.1214, 0.3806, 0.9308], ["H", "2i", 0.1417, 0.5697, 0.4826], ["H", "2i", 0.3648, 0.1175, 0.9318], ["H", "2i", 0.3867, 0.3049, 0.4826], ["H", "2i", 0.385, 0.4545, 0.2576], ["H", "2i", 0.3851, 0.6299, 0.2979], ["H", "2i", 0.426, 0.327, 0.0321], ["H", "2i", 0.4373, 0.4846, 0.7863], ["H", "2i", 0.4043, 0.906, 0.6201], ["O", "2i", 0.3474, 0.0631, 0.1655], ["O", "2i", 0.3615, 0.9756, 0.4251], ["N", "2i", 0.4586, 0.8712, 0.7159], ["S", "2i", 0.4467, -0.0024, 0.2915]], "relaxed_in": "r²SCAN+rVV10", "starting_structure": "a measured one from the Crystallography Open Database"}, "values": {"mean_charges_e": {"C": -0.01, "H": 0.07, "O": -1.39, "N": -1.4, "S": 3.13}, "charges_of_unlike_sites_e": {"C1": -0.02, "C2": -0.03, "C3": -0.04, "C4": -0.01, "C5": -0.05, "C6": 0.0, "C7": -0.03, "C8": -0.03, "C9": -0.02, "C10": -0.02, "C11": 0.0, "C12": 0.32, "C13": -0.22, "C14": -0.01, "C15": -0.01, "H1": 0.05, "H2": 0.07, "H3": 0.04, "H4": 0.03, "H5": 0.03, "H6": 0.04, "H7": 0.02, "H8": 0.04, "H9": 0.06, "H10": 0.05, "H11": 0.12, "H12": 0.08, "H13": 0.02, "H14": 0.02, "H15": 0.06, "H16": 0.03, "H17": 0.48}, "mean_basin_volumes_Å3": {"C": 10.6, "H": 6.6, "O": 18.0, "N": 13.3, "S": 5.7}}, "ground_state": {"method": "r²SCAN+rVV10", "program": "our DFT code", "energy_above_hull_meV_per_atom": 164, "magnetic_order": "none"}, "notes_on_the_results": {"notes": ["The basins leave out 3% of the cell, where the density is under 0.001 electrons per bohr³.", "The remaining notes are on the crystal's structure and ground state.", "Its volume ends 8% smaller and its cell's b ends 7% shorter than in the measured structure from which it began. The calculation leaves out thermal and zero-point expansion."]}, "run_times": {"this_property": ["Our DFT code, r²SCAN+rVV10 single point with Bader charges (72 atoms, 60 k-points): 27 s on 16 vCPUs (AMD EPYC)."]}}